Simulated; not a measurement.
{"formula": "CdGa2S4", "space_group": "I-4", "property": "relaxed structure and ground state", "method": {"name": "r²SCAN+D3", "program": "dft", "in_general": "The crystal is relaxed with density functional theory in a plane-wave PAW code, using r²SCAN+D3, with spin. That is r²SCAN, a meta-GGA functional, with the D3(BJ) correction for dispersion forces. DFT starts from a learned potential's guess (PET-MAD or PET-OMat) where that lies near the starting structure, and from the starting structure too where the guess goes far. A few collinear magnetic orders are tried wherever a moment survives, and the relaxation keeps the starting symmetry unless such an order lowers it. All this is at 0 K, for perfectly ordered crystals, without zero-point energy, spin–orbit coupling or a Hubbard U. D3 adds an attraction between pairs of atoms, whose strength goes by their elements and their numbers of neighbours. It is used with Becke–Johnson damping and without its three-body term. D4 has one, but its pair terms differ too, since they depend on charges and have other fitted numbers. In the binding between layers, chains or molecules, that difference outweighed the triples in about half of 38 crystals that we compared. For some elements the pairs' strength can change abruptly with the number of neighbours, which put steps of up to 75 meV per atom in the energies of their measured crystals as we scaled the cells. Such steps turned up with Cr, Mn, Fe, Co, Ni, Ge, Mo, Tc, Ru, Pd, In, Sn, W, Re, Tl and Pb, though seldom with some of them."}, "values": {"volume_Å3_per_atom": 22.36, "density_g_per_cm3": 4.03, "formation_energy_eV_per_atom": -0.849, "band_gap_eV": 2.81, "least_direct_gap_eV": 2.81, "magnetic_order": "none"}, "structure": {"cell": {"a": 5.555, "c": 10.142}, "sites": [["Cd", "2a", 0, 0, 0], ["Ga", "2b", 0, 0, 0.5], ["Ga", "2c", 0, 0.5, 0.25], ["S", "8g", 0.2308, 0.23, 0.6366]], "relaxed_in": "r²SCAN+D3", "starting_structure": "a measured one from the Crystallography Open Database", "before_relaxation": {"space_group": "I-4", "cell": {"a": 5.576, "c": 10.074}, "sites": [["Cd", "2a", 0, 0, 0], ["Ga", "2b", 0, 0, 0.5], ["Ga", "2c", 0, 0.5, 0.25], ["S", "8g", 0.23, 0.24, 0.64]]}}, "measured": ["Measured at an unlisted temperature: a = 5.576 Å and c = 10.074 Å (Hahn et al., Zeitschrift für anorganische und allgemeine Chemie 279, 241, 1955; COD 1537372). The relaxed volume is 0.1% smaller. In the measured cell, the relaxed fractional coordinates put every atom within 0.07 Å of its measured place."], "notes_on_the_results": {"notes": ["Relaxed CdGa₂S₄: space group I-4, 7 atoms in the primitive cell, 22.36 Å³ per atom, 4.03 g/cm³", "Neighbours: Cd has 4 S at 2.53 Å [CdS₄ tetrahedron, angles 107 to 114°]. Ga1 has 4 S at 2.28 Å [GaS₄ tetrahedron, angles 105 to 112°]. Ga2 has 4 S at 2.28 Å [GaS₄ tetrahedron, angles 105 to 119°]. S has 2 Ga at 2.28 Å (111° apart) and 1 Cd at 2.53 Å. The shortest Cd–Ga distance is 3.76 Å and Ga–Ga 3.76 Å.", "Formation energy: −0.849 eV per atom, from hcp Cd (space group P6_3/mmc), α-Ga (space group Cmce) and orthorhombic S₈ (space group Fddd).", "Magnetism: no moments survive from a start with parallel spins.", "Band gap (r²SCAN+D3): 2.81 eV, direct, at Γ."]}, "run_times": {"this_calculation": ["r²SCAN+D3 single point, 2 runs (7 atoms): 7 s (4×4×4 k-mesh, spin-polarised) and 11 s (245 k-points) on 4 vCPUs (AMD EPYC).", "r²SCAN+D3 relaxation (7 atoms, 4×4×4 k-mesh, 6 steps): 14 s on 4 vCPUs (AMD EPYC).", "r²SCAN+D3 single point with band energies, 2 runs (7 atoms, 4×4×4 k-mesh): 5 s (bands at 18 k-points) and 14 s (bands at 80 k-points) on 4 vCPUs (AMD EPYC).", "s-dftd3, D3 dispersion energies at several volumes (7 atoms): 1 s on 4 vCPUs (Intel Xeon).", "Together these used 3.5 vCPU-minutes."]}}